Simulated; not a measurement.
{"title": "On bare anatase TiO₂(101), SiCl₄ converts the oxide: one Ti atom leaves with Cl ligands, and the rest of the reagent stays", "sort": "conversion", "process": "A model of a step in thermal atomic layer etching. Materials and reagents are varied systematically, so this pair needn't be a known or workable etch.", "surface": "bare anatase TiO₂(101). The reacting atom is one of the top Ti atoms, chosen for its low coordination. It starts with 5 O as neighbours.", "notation": "Each energy is that of its equation's right side less the left, so it's negative where energy is released. What isn't in square brackets is a gas.", "series": [{"series": "On oxides, SiCl₄ converts the oxide: a metal atom leaves with Cl ligands, and the rest of the reagent stays", "what_changes": "the surface", "here": "bare anatase TiO₂(101)"}, {"series": "On bare anatase TiO₂(101), a reagent converts the oxide: one Ti atom leaves with Cl ligands, and the rest of the reagent stays", "what_changes": "the reagent", "here": "SiCl₄"}, {"series": "On bare anatase TiO₂(101), MCl₄ converts the oxide: one Ti atom leaves with Cl ligands, and the rest of the reagent stays", "what_changes": "the central atom M", "here": "Si"}], "method": {"slab": "The slab was cut from the bulk crystal, with 4 corrugated layers, of which the lowest is held. Its back is bare and relaxed. For this record DFT relaxed all but the 48 held atoms of the slab's 192 (Ti₆₄O₁₂₈), in a periodic cell of 12.73 by 12.73 Å at 107° (1.55 nm²) that is 32.5 Å high.", "dft": "Plane-wave PAW DFT in our DFT code, with a cutoff of 570 eV (around which the plane waves fade out), the Γ point alone, Gaussian smearing of 0.02 eV and a dipole correction. Each gas is one molecule in a box, at the same cutoff. Structures were converged on r²SCAN+rVV10's own forces, to 0.03 eV/Å unless a doubt says otherwise, by our optimiser, in which a learned potential only chooses the next point. Each energy is then a single point with a search for lower electronic states, magnetic ones included. The values in HSE06-D3(BJ), rev-vdW-DF2, RPBE and ωB97M-V are such single points on r²SCAN+rVV10's structures, and not those methods' own minima or saddles. RPBE has no dispersion term, so can put a state that dispersion binds, as it does a large adsorbed molecule, far too high.", "search": "Each changed surface was searched with the potential PET-MAD-S 1.6, learned from r²SCAN without spin, with D3(BJ) added, in 432 relaxations from random starts, short hot dynamics, ligands placed anew and hops of anions. Only forms in which every ligand is whole and bonded to some metal atom or the new centre, and no other metal atom has moved by over 1.6 Å, were counted. Those counts include a deeper search, from new starts and with more moves of anions, for the surface with 1 Si in place of its Ti atom. Molecules' shapes and spins were searched with the learned potential OrbMol-v2. DFT relaxed the lowest one or few of each, and its own lowest is given. A lower form may exist."}, "known_errors": ["This sort of step hasn't been checked against measurements on surfaces.", "A search with twice the effort and another seed led DFT to a form of one of the changed surfaces over 0.1 eV lower in 11 of 46 repeated cases (by up to 1.33 eV). Those repeats were made without any deeper search. On halides, slabs with 1.5 to 2.1 times the atoms changed 12 cases' energies by 0.076 eV on average (2.1% of their mean size), and by at most 0.22. VASP, on the same structures and where it found the same total moments, changed 26 cases' energies by 0.035 eV on average (1.3% of their mean size), and by at most 0.18. A finer k-mesh changed 24 cases' energies by 0.007 eV on average (0.2% of their mean size), and by at most 0.08.", "With two or more ligands on the atom, one search alone can miss a far lower form. ", "Molecules and crystals passed our check of the changes between like cases, against measured or tabulated enthalpies, which include the vibrations that these energies lack. r²SCAN+rVV10's mean errors, with their shares of the enthalpies' mean size, were 0.17 eV (5%) for 19 sublimations of halides, 0.10 eV (9%) for 13 gaseous dimers and adducts, 0.31 eV (33%) for 9 gas reactions that each exchange two to four F for Cl (half of it from InF₃ alone) and 0.33 eV (35%) for 4 reactions that form gaseous acetylacetonates. In the first two groups its values mostly lie above the enthalpies. On r²SCAN+rVV10's structures the four shares were 4, 8, 50 and 52% in HSE06-D3(BJ); 11, 10, 39 and 46% in rev-vdW-DF2; 43, 42, 41 and 53% in RPBE; 4, 5, 35 and 24% in ωB97M-V.", "Energies are electronic ones, extrapolated to no smearing, with no zero-point, thermal or entropy terms and no spin–orbit coupling. They hold for this slab and coverage, and the slab's size wasn't varied for this case.", "These are differences between minima. No barrier was calculated, nor any decomposition of the ligands, and each gas is the one written molecule, though some would condense or form larger ones.", "A conversion counts from the free reagent and the bare surface, so it includes the binding of all that stays. The merely adsorbed reagent may lie far lower, so a negative value doesn't show that the oxide is etched."], "values": [{"quantity": "energy of the conversion", "definition": "[the starting surface] + SiCl₄ → [the surface with 1 Si in place of its Ti atom] + TiCl₄", "eV": {"r²SCAN+rVV10": 0.0, "HSE06-D3(BJ)": 0.21, "rev-vdW-DF2": -0.07, "RPBE": -0.11, "ωB97M-V": 0.15}, "agreement": "The 4 methods with dispersion disagree on the sign, and span 0.28 eV."}], "states": {"about": "All of these are r²SCAN+rVV10's, unless a key names another method. An atom's number is its place in the cell, and a bonded neighbour is any atom within about 1.3 times the sum of the covalent radii. A slab's gap and edges are those of the whole thin slab at its k-points, surface states and underside included, so they aren't the material's own. Where a molecule has no bound empty level, its LUMO is a state of its box. The dipole is the whole cell's, and is positive where its positive end is on top. Numbers differ from state to state. Positions are those of the reacting atom, its ligands and their bonded neighbours, or of the atoms around a vacancy, with the vacuum along +z.", "each": [{"state": "the starting surface", "formula": "Ti₆₄O₁₂₈", "bonded_neighbours_Å": {"Ti181": "O149 1.77, O189 1.82, O173 1.97, O175 1.97, O164 2.03"}, "bonds_that_tie_it_to_the_surface_Å": {"Ti181": [1.77, 1.82, 1.97, 1.97, 2.03]}, "bader_charges_e": {"Ti181": 2.29}, "gap_eV": {"r²SCAN+rVV10": 2.84, "HSE06-D3(BJ)": 3.98}, "band_edges_from_the_vacuum_eV": {"r²SCAN+rVV10": {"highest_filled": -7.83, "lowest_empty": -4.99}, "HSE06-D3(BJ)": {"highest_filled": -8.55, "lowest_empty": -4.58}}, "dipole_e_Å": 0.01, "positions_Å": "O149 4.03 8.75 16.42; O164 6.37 7.03 17.39; O173 4.08 6.37 18.14; O175 6.32 9.41 18.14; Ti181 4.79 8.19 17.92; O189 3.51 9.14 18.80"}, {"state": "SiCl₄", "formula": "SiCl₄", "bonded_neighbours_Å": {"Si1": "Cl3 2.02, Cl2 2.02, Cl5 2.02, Cl4 2.02"}, "bader_charges_e": {"Si1": 3.03, "Cl5": -0.76}}, {"state": "the surface with 1 Si in place of its Ti atom", "formula": "Ti₆₃SiO₁₂₈", "other_starts_relaxed_by_dft_lie_higher_by_eV": [0.02], "bonded_neighbours_Å": {"Si192": "O149 1.66, O188 1.69, O164 1.72, O173 1.83, O175 1.83, Ti157 2.76"}, "bonds_that_tie_it_to_the_surface_Å": {"Si192": [1.66, 1.69, 1.72, 1.83, 1.83]}, "bader_charges_e": {"Si192": 3.31}, "gap_eV": {"r²SCAN+rVV10": 2.78, "HSE06-D3(BJ)": 3.93}, "band_edges_from_the_vacuum_eV": {"r²SCAN+rVV10": {"highest_filled": -7.82, "lowest_empty": -5.03}, "HSE06-D3(BJ)": {"highest_filled": -8.56, "lowest_empty": -4.63}}, "dipole_e_Å": -0.04, "positions_Å": "O149 4.09 8.71 16.37; Ti157 2.63 9.78 17.41; O164 6.19 7.16 17.40; O173 4.06 6.51 18.00; O175 6.18 9.39 18.00; O188 3.70 9.00 18.67; Si192 4.84 8.16 17.75"}, {"state": "TiCl₄", "formula": "TiCl₄", "bonded_neighbours_Å": {"Ti1": "Cl3 2.17, Cl4 2.17, Cl5 2.17, Cl2 2.17"}, "bader_charges_e": {"Ti1": 2.03, "Cl2": -0.51, "Cl3": -0.51, "Cl4": -0.51, "Cl5": -0.51}, "homo_lumo_gap_eV": {"r²SCAN+rVV10": 4.08, "HSE06-D3(BJ)": 5.12}, "positions_Å": "Ti1 8.07 8.01 7.99; Cl2 9.58 6.68 7.18; Cl3 6.42 6.84 8.79; Cl4 8.94 9.21 9.58; Cl5 7.33 9.32 6.42"}]}, "run_times": ["r²SCAN+rVV10 relaxation in our DFT code, with the learned potential PET-MAD choosing the steps, 3 runs (192 atoms): 134 to 287 s each on 16 vCPUs (AMD EPYC, Intel Xeon).", "r²SCAN+rVV10 single point in our DFT code, with a search for lower electronic states, 3 runs (192 atoms): 217 to 296 s each on 16 vCPUs (AMD EPYC, Intel Xeon).", "search for low forms with the learned potential PET-MAD and D3(BJ), 4 runs (192 to 195 atoms): 3,041 to 8,271 s each on 16 vCPUs (AMD EPYC, Intel Xeon).", "search for low forms with the learned potential PET-MAD and D3(BJ) (192 atoms): 4,160 s on 32 vCPUs (AMD EPYC).", "rev-vdW-DF2 single point in our DFT code, with a search for lower electronic states, 2 runs (192 atoms): 169 to 201 s each on 16 vCPUs (AMD EPYC).", "RPBE single point in our DFT code, with a search for lower electronic states, 2 runs (192 atoms): 111 to 242 s each on 16 vCPUs (Intel Xeon).", "HSE06-D3(BJ) single point in our DFT code, with a search for lower electronic states (192 atoms): 30 s on one H200.", "ωB97M-V single point in our DFT code, with a search for lower electronic states (192 atoms): 55 s on one H200.", "search for a molecule's low forms with the learned potential OrbMol-v2, 2 runs (5 atoms): 13 to 16 s each on 8 vCPUs (AMD EPYC).", "r²SCAN+rVV10 relaxation of a molecule in our DFT code, with the learned potential OrbMol-v2 choosing the steps, 2 runs (5 atoms): 15 to 17 s each on 16 vCPUs (AMD EPYC).", "r²SCAN+rVV10 single point of a molecule in our DFT code, with a search for lower electronic states, 2 runs (5 atoms): 31 to 44 s each on 8 vCPUs (AMD EPYC).", "rev-vdW-DF2 single point of a molecule in our DFT code, with a search for lower electronic states, 2 runs (5 atoms): 20 to 27 s each on 8 vCPUs (AMD EPYC).", "RPBE single point of a molecule in our DFT code, with a search for lower electronic states, 2 runs (5 atoms): 10 to 11 s each on 8 vCPUs (AMD EPYC).", "HSE06-D3(BJ) single point of a molecule in our DFT code, with a search for lower electronic states (5 atoms): 25 s on 8 vCPUs (AMD EPYC).", "ωB97M-V single point of a molecule in our DFT code, with a search for lower electronic states (5 atoms): 87 s on 8 vCPUs (AMD EPYC).", "HSE06-D3(BJ) single point in our DFT code, with a search for lower electronic states (192 atoms): 1,101 s on 16 vCPUs (Intel Xeon).", "a run of our DFT code that needed more memory (192 atoms): 2,074 s on 16 vCPUs (Intel Xeon).", "ωB97M-V single point in our DFT code, with a search for lower electronic states (192 atoms): 2,277 s on 32 vCPUs (Intel Xeon).", "HSE06-D3(BJ) single point of a molecule in our DFT code, with a search for lower electronic states (5 atoms): 10 s on one H100.", "ωB97M-V single point of a molecule in our DFT code, with a search for lower electronic states (5 atoms): 16 s on one H200."]}